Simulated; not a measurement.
{"formula": "MgMnN2", "space_group": "R-3m", "property": "band gap", "method": {"name": "HSE06, without phonons or spin–orbit coupling", "program": "dft", "known_error": "In our tests on 44 magnetic insulators of 3d metals, HSE06 missed the measured gap, mostly an edge of absorption, by 0.7 eV on average, and was usually too wide."}, "notes": ["Whether the gap is direct is judged in the zone of the magnetic cell, which is 4 times as large as the crystal's primitive cell and folds its bands.", "The remaining notes are on the crystal's structure and ground state.", "r²SCAN can choose the wrong magnetic order, or give one to a crystal that really has none."], "caution": "The crystal's structure or ground state is in some doubt; see the notes after the results.", "values": {"band_gap_eV": 1.98, "gap_type": "direct", "least_direct_gap_eV": 1.98}, "structure": {"cell": {"a": 2.92, "c": 14.7}, "sites": [["Mg", "3a", 0, 0, 0], ["Mn", "3b", 0, 0, 0.5], ["N", "6c", 0, 0, 0.2413]], "relaxed_in": "r²SCAN", "starting_structure": "a calculated one from the Materials Project"}, "ground_state": {"method": "r²SCAN", "program": "dft", "energy_above_hull_meV_per_atom": 0, "band_gap_eV": 1.24, "magnetic_order": "antiferromagnetic"}, "notes_on_the_results": {"notes": ["The remaining notes are on the crystal's structure and ground state.", "A non-collinear magnetic order, of which none was calculated, is likely to be lower.", "In its magnetic order, a distortion strains the crystal by up to 0.2% and shifts atoms by up to 0.02 Å, which is averaged out in the structure that is given."]}, "run_times": {"this_property": ["HSE06 single point with band energies (16 atoms, 48 k-points, bands at 5 k-points, spin-polarised): 33 s on 16 vCPUs (AMD EPYC)."]}}